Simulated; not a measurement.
{"formula": "CsLiHg2Br6", "space_group": "R-3", "property": "band gap", "method": {"name": "HSE06, without phonons or spin–orbit coupling, but for the values that name the coupling", "program": "dft", "known_error": "In our tests on 150 semiconductors to which it gave 1 to 4 eV, HSE06 missed the measured gap by 0.3 eV on average, and was up to about 1 eV too narrow in ionic ones."}, "notes": ["The change that spin–orbit coupling makes to the gap is from HSE06 made self-consistent with it.", "In our tests on 16 gaps under 4 eV, HSE06 with the coupling was 0.2 eV narrower than measured on average, and it can be 1 eV narrower in an ionic crystal.", "Coordinates of k are in the reciprocal axes of the conventional cell."], "caution": "The crystal's structure or ground state is in some doubt; see the notes after the results.", "structure": {"cell": {"a": 6.923, "c": 25.825}, "sites": [["Cs", "3a", 0, 0, 0], ["Li", "3b", 0, 0, 0.5], ["Hg", "6c", 0, 0, 0.1672], ["Br", "18f", 0.0013, 0.3248, 0.439]], "relaxed_in": "r²SCAN+rVV10", "starting_structure": "a calculated one from the Alexandria database"}, "values": {"band_gap_eV": 3.2, "gap_type": "indirect, but nearly direct", "valence_top_at": "zone-boundary point k = (0, 0, 1.5)", "conduction_bottom_at": "Γ", "least_direct_gap_eV": 3.21, "least_direct_gap_at": "Γ", "band_gap_with_spin_orbit_eV": 3.05, "least_direct_gap_with_spin_orbit_eV": 3.06}, "ground_state": {"method": "r²SCAN+rVV10", "program": "dft", "energy_above_hull_meV_per_atom": 46, "band_gap_eV": 2.52, "band_gap_with_spin_orbit_eV": 2.4, "magnetic_order": "none"}, "notes_on_the_results": {"notes": ["The remaining notes are on the crystal's structure and ground state.", "The crystal's relaxation moved far from the starting structure."]}, "run_times": {"this_property": ["HSE06 single point with band energies, 2 runs (10 atoms, bands at 1 k-point): 11 s (32 k-points) and 34 s (16 k-points) on 16 vCPUs (Intel Xeon).", "HSE06+SOC single point with band energies (10 atoms, 16 k-points, bands at 1 k-point): 73 s on 16 vCPUs (Intel Xeon).", "Together these used 31 vCPU-minutes."]}}